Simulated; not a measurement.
{"formula": "Ba2Sr2Bi2O", "space_group": "I4/mmm", "property": "barrier to an ion's migration", "of": {"ion": "Ba", "charge": 2, "mechanism": "interstitial", "path": "the easiest"}, "method": {"name": "HSE06 in a supercell, on paths from nudged elastic bands in the learned potential PET-MAD", "program": "The DFT code, with UPET 0.3.1 and ASE 3.30 for the paths", "known_error": "In our tests on 21 barriers of charged defects in insulators, nearly all of them vacancies, HSE06 missed the measured one by 0.16 eV on average and was too low in 17, where r²SCAN missed by 0.13 eV."}, "notes": ["The barrier is the least energy, above the lowest form of one isolated interstitial, at which the hops that were found join into an endless path. The energy to make the interstitial, its binding to other defects, and zero-point motion are left out.", "The potential's own figures, the hops' lengths and the size corrections come from structures that the learned potential PET-MAD relaxed and DFT didn't. The potential was trained on r²SCAN, and has no notion of charge.", "Each energy has its own size correction, for the strain between the defect and its periodic copies, which the potential finds in a cell of 252 atoms.", "HSE06 samples the supercell's whole zone with a mesh of 4 k-points.", "The search follows a limited number of forms and hops, and can miss a lower path.", "Fixed settings of the search for hops, unless a run says otherwise: BFGS relaxes the defect's forms to 0.015 eV/Å or for 150 steps, whichever comes first. Each hop is first relaxed halfway along, in up to 5 of the roomiest ways past the atoms in between. Only hops that may bear on a barrier, and a few more, get a band, by one of those ways. Another way gets one only if its middle lies below that band's top, so a lower way can be missed. A band starts with 5 to 9 images between its ends, and has springs of 1 eV/Å² and the improved tangent. FIRE moves it to 0.3 eV/Å or for 25 steps, and then, with its top image climbing and looser limits for the others, to 0.04 eV/Å or for 80 steps. A band that passes a resting place is split there. A top image that hasn't settled is then moved on its own, by BFGS. A hop is given up if its ends relax to other places, if over 0.12 eV/Å is left on its top image, or if an atom jumps over 2.2 Å between images. In a larger cell BFGS relaxes each form and saddle to 0.01 eV/Å or for 110 steps, with a saddle kept from moving along its unstable mode, or along its band if none is found. It counts as lost there if its fastest atom's distance to one of its 4 nearest neighbours changes by over 0.3 Å. Any band still running 120 minutes into the search is stopped, and so is any relaxation at 180 minutes.", "Fixed settings of the denser bands in PET-MAD: up to 12 hops that still have no saddle, and may decide the easiest path or the barrier that was asked for, get such bands from two starts, and keep the lower. Those have 7 to 35 images between their ends, whatever number the run has set, and springs of 5 eV/Å². FIRE moves them whole for up to 250 steps, and only then do their top images climb, by BFGS. They are given up 220 minutes into the search, and in this potential the search's other two limits on time are 180 minutes longer than usual.", "Fixed settings of DFT's correction of a hop: it takes up to 10 quasi-Newton steps, which start from the potential's force constants and move no atom over 0.2 Å. They end once the next is predicted to change the energy by under 0.02 eV, or 0.06 after the last that is allowed, and that change is added. A saddle whose first forces reach 0.15 eV/Å (rms) is also tested by a step off it, if any step is left. HSE06 takes its own such steps after the semilocal functional's, from that one's geometry and force constants wherever it has settled the cell.", "The values leave out spin–orbit coupling.", "The remaining notes are on the crystal's structure and ground state.", "The ground state's two gaps alone don't show whether spin–orbit coupling has inverted the bands.", "Without spin–orbit coupling, the gap in r²SCAN+rVV10 of a compound of Pb, Bi or Po can be far wider than the real one, as it is in PbTe and Bi₂Te₃.", "With spin–orbit coupling a gap in r²SCAN+rVV10 is usually too narrow, unless the bands are inverted, so it needn't be nearer the real one than the gap without."], "structure": {"cell": {"a": 5.103, "c": 18.11}, "sites": [["Ba", "4e", 0, 0, 0.1662], ["Sr", "4c", 0, 0.5, 0], ["Bi", "4e", 0, 0, 0.3664], ["O", "2a", 0, 0, 0]], "relaxed_in": "r²SCAN+rVV10", "starting_structure": "a calculated one, made by putting other elements into a structure from the Materials Project or the Crystallography Open Database and relaxing it with the learned potential PET-OMat"}, "values": {"barrier_eV": 0.97, "path_crosses_the_crystal": "in the ab plane", "hops_calculated_in_DFT": [{"between": "two like interstitial sites", "atoms_move_by_Å": [2.97, 2.96], "saddle_above_the_lowest_form_eV": 0.97}], "neighbours_of_the_ion_that_moves_farthest": {"at_the_limiting_saddle": "3 Bi at 3.27 to 3.32 Å, 1 more Bi at 3.86 Å and 1 Sr at 4.11 Å", "nearest_other_atom_there": "Ba at 3.59 Å", "nearest_Bi_there_had_they_not_moved": "3.11 to 3.20 Å"}, "size_correction_in_the_barrier_eV": -0.04, "by_the_learned_potential_alone": {"barrier_eV": 1.06, "energies_along_the_limiting_hop_without_size_correction_eV": [0.0, 0.17, 0.61, 1.0, 1.1, 0.98, 0.59, 0.18, 0.0], "limiting_hop_bows_by_Å": 0.1}}, "ground_state": {"method": "r²SCAN+rVV10", "program": "dft", "energy_above_hull_meV_per_atom": 0, "magnetic_order": "none"}, "notes_on_the_results": {"notes": ["The supercell has 63 atoms and repeats every 14.1 Å, with the crystal's lattice held. The interstitial is made by adding Ba²⁺, against a uniform background charge, so no polaron goes with it. The lattice is r²SCAN+rVV10's, and HSE06's own could give another barrier. Nothing is added to HSE06 for the dispersion forces that the ground state's method has. The potential has no notion of charge, so its own energies may be those of another charge.", "As the potential relaxes it, without DFT, the interstitial is at (0.00, 0.50, 0.25), with 4 Bi at 3.33 Å and 4 Ba at 3.35 Å.", "For comparison, r²SCAN+rVV10 by the DFT code puts the limiting saddle 1.04 eV above the same form of the interstitial, with the same correction for the cell's size, where HSE06 has 0.97. r²SCAN+rVV10's forces were already small for the interstitial and the saddle, which it left as the potential had relaxed them.", "On the interstitial as the potential had relaxed it, HSE06 found forces of 0.06 eV/Å (rms), and took 1 step, which moved atoms by up to 0.04 Å. On the saddle as the potential had relaxed it, HSE06 found forces of 0.07 eV/Å (rms), and took 1 step, which moved atoms by up to 0.06 Å.", "Of 4 candidate hops, the potential has a finished band for 1. The search dropped 1 of the 4 beforehand, for lying over about 5 eV halfway or for sliding to another resting place. Those with no finished band include one in which 2 atoms move, by 2.97 and 2.96 Å, whose roughly relaxed middle lies at 1.87 eV.", "In the supercell the potential has 1.10 eV for the saddle that limits its own easiest path, and on the same structures, with no atom moved, a second potential, PET-OMat, has 1.01 eV."]}, "run_times": {"this_property": ["HSE06 single point (7 atoms, 75 k-points): 14 s on 16 vCPUs (AMD EPYC).", "HSE06 single point, 4 runs (64 atoms, 4 k-points, charged cell): 95 s to 2.1 min each on 32 vCPUs (Intel Xeon), summing to 7.4 min.", "The learned potential PET-MAD, relaxations and nudged elastic bands for an interstitial's hops, then single points of the smaller cell in PET-OMat (64 atoms, at least 1 path, minima and saddles relaxed again with 253 atoms): 3.3 min on 16 vCPUs (AMD EPYC).", "The learned potential PET-MAD, finite-difference Hessian to precondition DFT's steps, 2 runs (64 atoms): 39 to 45 s each on 4 vCPUs (Intel Xeon).", "r²SCAN+rVV10 single point, 2 runs (64 atoms, 4 k-points, charged cell): 18 to 22 s each on 16 vCPUs (AMD EPYC).", "Together these used 5.2 vCPU-hours."]}}